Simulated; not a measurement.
{"formula": "La2Ni5B4", "space_group": "C2/m", "property": "electric field gradients and quadrupole couplings", "method": {"name": "r²SCAN", "program": "our DFT code", "known_error": "In our tests on 74 crystals, 83 quadrupole couplings of various elements lay typically 10% from the measured ones, and within 25% four times in five, though small ones can be far off."}, "notes": ["The gradients are for atoms at rest. Vzz is the tensor's principal value of largest size. A coupling is the size of eQVzz/h, for the isotope's tabulated quadrupole moment Q (Stone, IAEA, INDC(NDS)-0833, 2021). A site's number counts its element's sites in the structure's order."], "caution": "Some of these results are doubtful; see the notes after them.", "values": {"sites": {"La": {"Vzz_1e21_V_per_m2": -6.87, "asymmetry": 0.71, "isotope": "139La", "quadrupole_coupling_size_MHz": 34.2, "highest_NQR_line_MHz": 6.93}, "Ni1": {"Vzz_1e21_V_per_m2": -4.69, "asymmetry": 0.8, "isotope": "61Ni", "quadrupole_coupling_size_MHz": 18.4, "highest_NQR_line_MHz": 10.1}, "Ni2": {"Vzz_1e21_V_per_m2": -2.57, "asymmetry": 0.41, "isotope": "61Ni", "quadrupole_coupling_size_MHz": 10.1, "highest_NQR_line_MHz": 5.18}, "B1": {"Vzz_1e21_V_per_m2": -0.99, "asymmetry": 0.47, "Vzz_axis": "along a (towards a neighbouring B)", "isotope": "11B", "quadrupole_coupling_size_MHz": 0.973, "highest_NQR_line_MHz": 0.504}, "B2": {"Vzz_1e21_V_per_m2": -0.91, "asymmetry": 0.25, "Vzz_axis": "at 16° to its shortest bond (to B)", "isotope": "11B", "quadrupole_coupling_size_MHz": 0.889, "highest_NQR_line_MHz": 0.449}}}, "structure": {"cell": {"a": 9.752, "b": 5.122, "c": 6.782, "beta": 124.88}, "sites": [["La", "4i", 0.2744, 0, 0.8527], ["Ni", "2a", 0, 0, 0], ["Ni", "8j", 0.0776, 0.2525, 0.3746], ["B", "4i", 0.2213, 0, 0.3404], ["B", "4i", 0.403, 0, 0.3646]], "relaxed_in": "r²SCAN", "starting_structure": "a measured one from the Crystallography Open Database"}, "ground_state": {"method": "r²SCAN", "program": "our DFT code", "energy_above_hull_meV_per_atom": 3, "magnetic_order": "none"}, "notes_on_the_results": {"notes": ["By Löwdin's projections, B1's p orbital along the axis of Vzz holds 1.01 electrons, and the two across it 0.90 each on average; B2's p orbital along the axis of Vzz holds 0.95 electrons, and the two across it 0.91 each on average. These counts move charge from anions to cations, so they compare only between sites with like neighbours, and to about 0.03 electron. So small an imbalance says little about the gradient.", "The gradient at Ni1 and Ni2 is less sure than the known error says. In our repeats of gradients over 0.3 × 10²¹ V/m² that passed our other checks, our DFT code's and VASP's sizes differed by over a quarter at 17 of 48 sites of Ni and 12 of 44 of Ir, against 4% of all others.", "At La, Ni1 and Ni2, a coarser mesh of k-points may change the gradient by up to a quarter, or by 0.04 × 10²¹ V/m² where it is small."]}, "run_times": {"this_property": ["Our DFT code, r²SCAN single point with electric field gradients, 2 runs (11 atoms): 16 s (1,470 k-points) and 18 s (600 k-points) on 16 vCPUs (AMD EPYC).", "Our DFT code, r²SCAN single point (11 atoms, 600 k-points): 17 s on 16 vCPUs (AMD EPYC).", "Together these used 14 vCPU-minutes."]}}